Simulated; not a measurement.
{"formula": "Ba6PtAgAu2", "space_group": "R3", "property": "plasma frequency and Fermi velocity", "method": {"name": "r²SCAN", "program": "The DFT code and BoltzTraP2 26.3.1", "known_error": "In our tests on 28 metals, its plasma frequencies missed the measured ones by 13% in the median and were mostly too high, most of all in the magnets Fe and FeSn, at 1.7 and 2.6 times the measured."}, "notes": ["BoltzTraP2 interpolated the bands from 4790 irreducible k-points. The sums over the Fermi surface are at 300 K, without spin–orbit coupling. The plasma frequency is Drude's, unscreened. All electrons are taken to have one mean free path λ, which isn't calculated. Correlations that make electrons heavier are left out."], "values": {"plasma_frequency_eV": 1.85, "rms_fermi_velocity_1e5_m_per_s": 2.94, "resistivity_times_mean_free_path_1e-16_ohm_m2": 45.9, "lowest_plasma_frequency_eV": 1.69, "highest_plasma_frequency_eV": 2.14, "resistivity_times_mean_free_path_along_best_axis_1e-16_ohm_m2": 38.0, "resistivity_times_mean_free_path_along_worst_axis_1e-16_ohm_m2": 51.2}, "structure": {"cell": {"a": 8.122, "c": 22.843}, "sites": [["Ba", "9b", 0.0038, 0.3238, 0], ["Ba", "9b", 0.0055, 0.6919, 0.8396], ["Pt", "3a", 0, 0, 0.923], ["Ag", "3a", 0, 0, 0.4221], ["Au", "3a", 0, 0, 0.2527], ["Au", "3a", 0, 0, 0.7454]], "relaxed_in": "r²SCAN", "starting_structure": "a calculated one from the Alexandria database"}, "ground_state": {"method": "r²SCAN", "program": "dft", "energy_above_hull_meV_per_atom": 36, "magnetic_order": "none"}, "notes_on_the_results": {"notes": ["The plasma frequency is 1.69 eV in the ab plane and 2.14 along c, with a root mean square of 1.85. On their own k-mesh, these sums have 0.66 states per eV and atom at the Fermi level.", "The resistivity times λ is 51.2 × 10⁻¹⁶ Ω m² in the ab plane and 38.0 along c, with a harmonic mean of 45.9."]}, "run_times": {"this_property": ["r²SCAN single point with band energies, 15 runs (10 atoms, 100 k-points): from 19 s (bands at 36 k-points) to 2.3 min (bands at 1,197 k-points) on 16 vCPUs (AMD EPYC), summing to 18 min.", "BoltzTraP2, band interpolation and Boltzmann transport, 5 runs (10 atoms, 5 bands): from 2 s (36 irreducible k-points) to 18 s (1,948 irreducible k-points) on 4 vCPUs (AMD EPYC), summing to 28 s.", "BoltzTraP2, band interpolation and Boltzmann transport (10 atoms, 5 bands, 4,790 irreducible k-points): 74 s on 32 vCPUs (AMD EPYC).", "Together these used 5.6 vCPU-hours."]}}